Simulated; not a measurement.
{"formula": "CeRu4As12", "space_group": "Im-3", "property": "Mössbauer parameters", "of": {"nucleus": "99Ru"}, "method": {"name": "r²SCAN", "program": "dft", "known_error": "In our tests its isomer shifts missed 11 measured ones by 0.06 mm/s on average, of a range of 1.9."}, "notes": ["The parameters are for atoms at rest. Velocities are for the γ ray of 89.4 keV. The coupling is eQVzz, for the excited level's tabulated quadrupole moment Q of +231 mb (Stone, IAEA, INDC(NDS)-0833, 2021).", "The hyperfine field rests on the calculated magnetic order, leaves out its orbital and dipolar parts, which can be as large, and isn't given as a value. In our tests on two oxides, with parallel spins, it was 0.9 and 2.9 times the measured one.", "The isomer shift is against Ru metal, from the density at the nucleus by a straight line that is fitted to the measured shifts of 11 sites. Four of those are complex ions, which we calculated in salts of our own choice. We haven't compared this nucleus's calculated couplings with measured ones.", "Spin–orbit coupling is left out, which can move the gradients at and beside Ce. In our tests it moved some heavy elements' by next to nothing, and Bi's in Bi₂Se₃ by over half.", "The gradients are those of the magnetic state, whose order, uneven filling of the orbitals or slight distortion can give a site a gradient or an asymmetry that the structure's symmetry forbids.", "The remaining notes are on the crystal's structure and ground state.", "r²SCAN leaves the 4f electron of trivalent Ce at the Fermi level, which can make an insulator a metal. A partly filled 4f shell has several states in r²SCAN, and a calculation can end in one that is up to 0.1 eV per atom above the lowest.", "r²SCAN can give a metal moments that are too large, or that the real one lacks, and can choose the wrong order."], "caution": "The crystal's structure or ground state is in some doubt; see the notes after the results.", "values": {"sites": {"Ru": {"isomer_shift_mm_per_s": -0.37, "quadrupole_coupling_mm_per_s": 0.48, "Vzz_1e21_V_per_m2": 6.18, "asymmetry": 0, "Vzz_axis": "along ⟨111⟩", "contact_hyperfine_field_T": null}}}, "structure": {"cell": {"a": 8.529}, "sites": [["Ce", "2a", 0, 0, 0], ["Ru", "8c", 0.25, 0.25, 0.25], ["As", "24g", 0, 0.1493, 0.3489]], "relaxed_in": "r²SCAN", "starting_structure": "a calculated one from the Materials Project"}, "ground_state": {"method": "r²SCAN", "program": "dft", "energy_above_hull_meV_per_atom": 0, "magnetic_order": "antiferromagnetic"}, "notes_on_the_results": {"notes": ["At Ru the calculation gives a contact hyperfine field of zero.", "By Löwdin's projections, Ru's d orbitals hold 7.47 electrons, and dxy + dx²−y² − (dxz + dyz)/2 − dz² is +0.01, with z along the axis of Vzz. These counts move charge from anions to cations, so they compare only between sites with like neighbours, and to about 0.03 electron. A positive imbalance makes Vzz more positive, but uneven p orbitals, which aren't counted, often outweigh it.", "The remaining notes are on the crystal's structure and ground state.", "The ground state's bands, in r²SCAN, touch or overlap only slightly, and that functional can close a real gap."]}, "run_times": {"this_property": ["r²SCAN single point with electric field gradients, 2 runs (34 atoms, spin-polarised): 70 s (5×5×5 k-mesh) and 15 min (250 k-points) on 16 vCPUs (AMD EPYC).", "r²SCAN single point (34 atoms, 128 k-points, spin-polarised): 98 s on 16 vCPUs (AMD EPYC).", "Together these used 4.6 vCPU-hours."]}}